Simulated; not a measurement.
{"formula": "CoNi4Pt3", "space_group": "C2/m", "property": "electric field gradients and quadrupole couplings", "method": {"name": "r²SCAN", "program": "our DFT code", "known_error": "These runs use our DFT code's usual PAW data, as the ground state did."}, "notes": ["The gradients are for atoms at rest. Vzz is the tensor's principal value of largest size. A coupling is the size of eQVzz/h, for the isotope's tabulated quadrupole moment Q (Stone, IAEA, INDC(NDS)-0833, 2021). A site's number counts its element's sites in the structure's order.", "Spin–orbit coupling is left out, which can move the gradients at and beside Pt. In our tests it moved some heavy elements' by next to nothing, and Bi's in Bi₂Se₃ by over half.", "The gradients are those of the magnetic state, whose order, uneven filling of the orbitals or slight distortion can give a site a gradient or an asymmetry that the structure's symmetry forbids. Where it makes a site's atoms differ, the largest is given. An NQR line leaves out the hyperfine field of that order, which would split it.", "The remaining notes are on the crystal's structure and ground state.", "r²SCAN puts the magnetic metals Cr, Fe and Co too low in energy beside many of their compounds, so one that has been made can seem unstable, most of all where that element is among its competing phases.", "r²SCAN can give a metal moments that are too large, or that the real one lacks, and can choose the wrong order."], "caution": "Some of these results are doubtful; see the notes after them.", "values": {"sites": {"Co": {"Vzz_1e21_V_per_m2": 4.17, "asymmetry": 0.21, "isotope": "59Co", "quadrupole_coupling_size_MHz": 42.4, "highest_NQR_line_MHz": 9.04}, "Ni1": {"Vzz_1e21_V_per_m2": 2.42, "asymmetry": 0.55, "isotope": "61Ni", "quadrupole_coupling_size_MHz": 9.46, "highest_NQR_line_MHz": 4.96}, "Ni2": {"Vzz_1e21_V_per_m2": -1.96, "asymmetry": 0.76, "isotope": "61Ni", "quadrupole_coupling_size_MHz": 7.68, "highest_NQR_line_MHz": 4.19}, "Pt1": {"Vzz_1e21_V_per_m2": 5.02, "asymmetry": 0.89, "Vzz_axis": "at 34° to its shortest bond (to Ni)"}, "Pt2": {"Vzz_1e21_V_per_m2": 6.19, "asymmetry": 0.06, "Vzz_axis": "at 35° to its shortest bond (to Ni)"}}}, "structure": {"cell": {"a": 16.758, "b": 2.663, "c": 4.59, "beta": 95.16}, "sites": [["Co", "2a", 0, 0, 0], ["Ni", "4i", 0.1219, 0, 0.3608], ["Ni", "4i", 0.3792, 0, 0.1147], ["Pt", "2d", 0, 0.5, 0.5], ["Pt", "4i", 0.2502, 0, 0.7496]], "relaxed_in": "r²SCAN", "starting_structure": "a calculated one from the Alexandria database"}, "ground_state": {"method": "r²SCAN", "program": "our DFT code", "energy_above_hull_meV_per_atom": 55, "magnetic_order": "ferromagnetic"}, "notes_on_the_results": {"notes": ["By Löwdin's projections in our DFT code, Pt1's d orbitals hold 9.04 electrons, and dxy + dx²−y² − (dxz + dyz)/2 − dz² is −0.01, with z along the axis of Vzz; Pt2's d orbitals hold 8.99 electrons, and dxy + dx²−y² − (dxz + dyz)/2 − dz² is −0.15, with z along the axis of Vzz. These counts move charge from anions to cations, so they compare only between sites with like neighbours, and to about 0.03 electron. A positive imbalance makes Vzz more positive, but uneven p orbitals, which aren't counted, often outweigh it.", "The gradient at Pt1 and Pt2 is what is left of large parts that cancel.", "The gradient at Ni1 and Ni2 is less sure than the known error says. In our repeats of gradients over 0.3 × 10²¹ V/m² that passed our other checks, our DFT code's and VASP's sizes differed by over a quarter at 17 of 48 sites of Ni, against 4% of the sites of most other elements.", "At Co, Ni1 and Ni2, a coarser mesh of k-points may change the gradient by up to a quarter, or by 0.04 × 10²¹ V/m² where it is small.", "We haven't compared a gradient at Pt1 and Pt2 with measurement, so the known error doesn't cover it.", "Where the asymmetry is near 1, Vzz's sign and axis say little."]}, "run_times": {"this_property": ["Our DFT code, r²SCAN single point with electric field gradients (8 atoms, 4,410 k-points, spin-polarised): 6.2 min on 16 vCPUs (Intel Xeon).", "Our DFT code, r²SCAN single point with electric field gradients on a coarser k-mesh as a check (8 atoms, 1,728 k-points, spin-polarised): 79 s on 16 vCPUs (Intel Xeon).", "Our DFT code, r²SCAN single point (8 atoms, 960 k-points, spin-polarised): 2.6 min on 16 vCPUs (Intel Xeon).", "Together these used 2.7 vCPU-hours."]}}